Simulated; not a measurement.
{"material": "amorphous Si₈₁Ba₁₉ oxide", "family": "silicate glasses and oxynitrides", "design": {"base": "Si", "second": "Ba", "second_percent": 19, "third": null, "third_percent": 0, "fourth": null, "fourth_percent": 0, "nitrogen": 0}, "nominal_atomic_percent": {"Ba": 6.76, "O": 64.41, "Si": 28.83}, "method": "One cell of this glass, which learned potentials quenched from the melt and DFT then relaxed. One cell's values scatter about the glass's. Springs kept the hot anions from pairing. So fast a quench leaves more disorder than a real glass has, and the composition may really crystallise or unmix. VASP then calculated the cells in r²SCAN+rVV10 at one k-point, without spin. A cell counts as relaxed if no force is over 0.15 eV/Å. A learned potential proposes how the ions follow a strain or a field, and directions in which it slides are pinned. That can leave one cell's modulus a fifth too high. The moduli are Voigt's averages, an upper bound. Neighbours are counted within 1.32 times the cation's usual distance to its three nearest anions, and their means are over the cations. The mean bond length averages each kind of bond's median. The formation energy is from the elements' crystals and molecules, whose runs had their own cutoff and k-meshes, with no correction. The electrons' responses are plain r²SCAN's. The spectrum is of independent electrons on a finer mesh, with the empty bands raised by HSE06's shift. Tauc's line is fitted where α is 30,000 to 200,000 per cm, and no gap is given where it ends well below the cells' lowest transitions. The index is at 633 nm, from ε∞ in a finite field, with that spectrum's dispersion.", "check_against_measurements": {"summary": "Against measurements on dense films and bulk glasses of oxides and oxynitrides, this method's mean error, and its root-mean-square error in a change, were: density 1% low and 5% (45 cases); Young's modulus 18% low and 21% (29 cases); index 1% high and 3% (34 cases); dielectric constant κ 3% low and 37% (76 cases); Tauc gap 13% low and 23% (31 cases, and 1 with no value). Over amorphous materials of all sorts, they were 1% high and 2% for 50 bond lengths, and 1% high and 13% for 53 coordination numbers. No formation energy or thermal conductivity was compared.", "properties": {"density": {"bar": "met", "least_change_taken_as_resolved": "12%"}, "Young's modulus": {"bar": "missed, with an error in a change of 21% (23% among films), against a bar of 11% and 64% for predicting no change", "least_change_taken_as_resolved": "26%"}, "refractive index": {"bar": "missed, with an error in a change of 4.1% among films, against a bar of 3.5% and 19% for predicting no change", "least_change_taken_as_resolved": "7%"}, "dielectric constant κ": {"bar": "missed, with an error in a change of 37% (45% among films), against a bar of 15% and 90% for predicting no change", "least_change_taken_as_resolved": "57%"}, "Tauc gap": {"bar": "missed, with an error in a change of 23%, against a bar of 9% and 39% for predicting no change", "least_change_taken_as_resolved": "26%"}, "mean bond length": {"bar": "missed, with an error in a change of 2.7% among films, against a bar of 2% and 22% for predicting no change", "least_change_taken_as_resolved": "4%"}, "mean coordination number": {"bar": "missed, with an error in a change of 13% (15% among films), against a bar of 10% and 69% for predicting no change", "least_change_taken_as_resolved": "17%"}}}, "atoms_in_the_cell": {"Ba": 7, "O": 65, "Si": 29}, "density_g_per_cm3": 2.969, "youngs_modulus_gpa": 56.448, "mean_coordination": 4.556, "mean_bond_length_angstrom": 1.961, "formation_energy_ev_per_atom": -3.043, "static_dielectric_constant": 6.134, "refractive_index": 1.542, "tauc_gap_ev": 6.41, "bulk_modulus_gpa": 36.707, "shear_modulus_gpa": 22.694, "electronic_dielectric_constant": 2.346, "hse06_gap_between_levels_at_gamma_ev": 5.343, "failures": [], "structure_from_the_learned_potential": {"cubic_cell_side_angstrom": 11.706, "positions_angstrom": {"Ba": [[8.645, 1.15, 8.794], [10.542, 2.749, 0.113], [6.335, 2.049, 0.581], [0.116, 9.862, 2.821], [10.241, 6.403, 4.725], [2.807, 6.647, 4.634], [11.254, 4.903, 7.881]], "O": [[10.991, 2.347, 8.51], [1.94, 8.932, 7.26], [8.023, 3.073, 10.547], [10.037, 0.498, 10.722], [11.536, 4.792, 10.522], [2.644, 8.366, 2.659], [4.626, 10.892, 8.627], [11.499, 10.63, 6.736], [10.059, 9.924, 0.32], [3.936, 4.352, 9.262], [8.964, 9.273, 7.601], [8.898, 11.655, 6.023], [1.656, 1.812, 11.687], [4.937, 0.156, 6.247], [0.264, 8.36, 5.203], [7.93, 9.311, 5.267], [0.788, 5.323, 3.785], [8.316, 5.541, 11.168], [6.234, 6.62, 6.878], [5.884, 0.868, 10.27], [10.514, 6.962, 11.646], [8.968, 10.972, 3.52], [11.002, 0.398, 1.494], [6.555, 4.097, 6.408], [1.92, 7.515, 9.565], [2.985, 10.762, 1.766], [8.76, 5.698, 6.696], [0.733, 10.999, 11.356], [3.971, 3.534, 6.797], [4.649, 5.032, 4.695], [6.997, 10.859, 7.411], [5.902, 4.574, 11.013], [11.35, 4.995, 1.428], [7.384, 10.507, 0.638], [1.728, 6.313, 7.177], [4.138, 0.312, 3.894], [1.167, 1.245, 6.812], [10.73, 3.501, 5.628], [9.036, 7.443, 9.48], [11.403, 0.936, 4.718], [2.858, 8.682, 0.01], [9.462, 8.398, 3.256], [3.925, 1.745, 8.753], [1.795, 3.579, 1.935], [4.998, 9.095, 1.31], [1.252, 0.758, 9.321], [8.309, 9.931, 9.994], [8.186, 8.093, 0.15], [3.665, 1.668, 1.699], [5.289, 2.464, 4.842], [4.032, 7.436, 8.11], [1.789, 3.185, 8.334], [6.918, 9.418, 2.949], [11.191, 3.05, 3.057], [3.679, 3.626, 0.089], [9.1, 1.892, 4.156], [6.614, 8.332, 8.735], [3.344, 0.055, 10.726], [5.51, 11.559, 1.833], [7.265, 4.978, 8.756], [1.37, 6.548, 0.242], [3.794, 6.246, 11.075], [6.837, 0.469, 4.413], [5.215, 9.163, 6.67], [1.535, 10.723, 5.172]], "Si": [[7.28, 5.363, 7.138], [5.315, 0.879, 4.864], [8.234, 10.241, 6.533], [5.101, 3.888, 5.652], [3.358, 9.132, 1.493], [4.491, 0.485, 9.613], [8.367, 9.436, 3.683], [0.871, 9.474, 6.151], [6.208, 10.076, 1.678], [8.526, 9.658, 11.585], [2.503, 7.263, 11.046], [8.186, 8.711, 8.917], [10.654, 2.425, 4.493], [9.032, 6.969, 11.05], [8.465, 0.466, 4.497], [0.496, 4.283, 2.655], [0.522, 0.142, 5.863], [5.377, 10.677, 7.232], [5.507, 7.842, 7.612], [11.662, 5.807, 0.021], [2.646, 2.689, 0.925], [3.977, 0.196, 2.31], [10.864, 11.369, 0.104], [3.42, 3.192, 8.248], [2.377, 7.499, 7.994], [1.762, 0.408, 10.787], [0.78, 1.877, 8.264], [7.391, 4.523, 10.282], [4.292, 4.75, 10.765]]}}, "structure_relaxed_by_dft": {"cubic_cell_side_angstrom": 11.634, "positions_angstrom": {"Ba": [[8.551, 1.116, 8.758], [10.428, 2.743, 0.161], [6.314, 2.073, 0.643], [0.117, 9.773, 2.805], [10.139, 6.344, 4.644], [2.808, 6.622, 4.6], [11.184, 4.893, 7.84]], "O": [[10.914, 2.332, 8.435], [1.924, 8.861, 7.244], [7.992, 3.036, 10.511], [9.995, 0.501, 10.662], [11.436, 4.761, 10.489], [2.59, 8.305, 2.608], [4.619, 10.823, 8.609], [11.435, 10.576, 6.726], [9.995, 9.872, 0.346], [3.946, 4.377, 9.181], [8.937, 9.172, 7.521], [8.863, 11.561, 5.952], [1.617, 1.828, 11.607], [4.888, 0.166, 6.234], [0.237, 8.298, 5.186], [7.888, 9.223, 5.194], [0.799, 5.291, 3.816], [8.307, 5.493, 11.141], [6.172, 6.552, 6.838], [5.894, 0.882, 10.235], [10.474, 6.968, 11.618], [8.879, 10.902, 3.434], [10.939, 0.414, 1.523], [6.526, 4.041, 6.379], [1.85, 7.391, 9.505], [2.921, 10.708, 1.735], [8.721, 5.683, 6.669], [0.747, 10.924, 11.32], [3.925, 3.546, 6.72], [4.685, 5.031, 4.613], [6.967, 10.765, 7.346], [5.889, 4.555, 10.971], [11.249, 4.995, 1.474], [7.319, 10.475, 0.603], [1.754, 6.235, 7.099], [4.064, 0.296, 3.878], [1.202, 1.256, 6.759], [10.64, 3.49, 5.59], [9.016, 7.377, 9.43], [11.324, 0.921, 4.696], [2.782, 8.659, 11.592], [9.415, 8.334, 3.163], [3.953, 1.766, 8.699], [1.8, 3.602, 1.929], [4.929, 9.043, 1.244], [1.253, 0.729, 9.25], [8.286, 9.879, 9.906], [8.111, 8.056, 0.144], [3.628, 1.672, 1.682], [5.235, 2.45, 4.789], [4.008, 7.392, 8.121], [1.787, 3.179, 8.316], [6.85, 9.315, 2.884], [11.138, 3.015, 3.034], [3.656, 3.615, 0.059], [9.025, 1.881, 4.102], [6.591, 8.264, 8.689], [3.347, 0.095, 10.69], [5.451, 11.49, 1.824], [7.235, 4.95, 8.721], [1.393, 6.459, 0.281], [3.807, 6.245, 11.02], [6.766, 0.445, 4.38], [5.166, 9.093, 6.627], [1.543, 10.641, 5.151]], "Si": [[7.243, 5.319, 7.102], [5.25, 0.868, 4.835], [8.201, 10.146, 6.463], [5.079, 3.876, 5.591], [3.295, 9.088, 1.44], [4.498, 0.505, 9.578], [8.305, 9.355, 3.604], [0.861, 9.406, 6.135], [6.145, 10.012, 1.629], [8.474, 9.62, 11.505], [2.476, 7.204, 10.978], [8.167, 8.638, 8.851], [10.579, 2.402, 4.463], [8.994, 6.934, 11.009], [8.395, 0.449, 4.442], [0.498, 4.269, 2.668], [0.538, 0.144, 5.833], [5.341, 10.605, 7.199], [5.47, 7.782, 7.582], [11.585, 5.777, 0.059], [2.622, 2.699, 0.906], [3.918, 0.199, 2.291], [10.809, 11.309, 0.127], [3.415, 3.204, 8.189], [2.361, 7.419, 7.952], [1.755, 0.412, 10.728], [0.78, 1.87, 8.214], [7.374, 4.491, 10.244], [4.292, 4.747, 10.695]]}}, "run_times": ["melt and quench on the learned potential PET-MAD-S 1.6 (with VASP's single points, to correct its pressure), 6 runs (99 to 101 atoms): 5,022 to 6,612 s each on 4 vCPUs (AMD EPYC).", "r²SCAN+rVV10 relaxation in VASP, 6 runs (99 to 101 atoms): 359 to 1,513 s each on 16 vCPUs (AMD EPYC, Intel Xeon).", "r²SCAN response to a field in VASP, 4 runs (99 to 101 atoms): 943 to 3,124 s each on 16 vCPUs (AMD EPYC, Intel Xeon).", "r²SCAN+rVV10 force constants in VASP, 4 runs (99 to 101 atoms): 299 to 1,039 s each on 16 vCPUs (AMD EPYC, Intel Xeon).", "r²SCAN+rVV10 elastic constants in VASP, 6 runs (99 to 101 atoms): 711 to 1,891 s each on 16 vCPUs (AMD EPYC, Intel Xeon).", "HSE06 levels in VASP, 4 runs (99 to 101 atoms): 129 to 239 s each on 16 vCPUs (AMD EPYC, Intel Xeon).", "r²SCAN optical spectrum in VASP, 4 runs (99 to 101 atoms): 282 to 1,017 s each on 16 vCPUs (AMD EPYC).", "r²SCAN response to a field in VASP (again, by damped steps, as the Born charges had missed their sum rule), 2 runs (99 to 101 atoms): 959 to 4,620 s each on 16 vCPUs (AMD EPYC)."]}